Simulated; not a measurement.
{"formula": "C11H14O5", "space_group": "P2_1", "property": "band gap", "method": {"name": "HSE06, without phonons or spin–orbit coupling, but for the values that name the coupling", "program": "dft", "known_error": "In our tests on crystals of molecules or rare-gas atoms, HSE06's gap was 2 to 4.6 eV narrower than our G₀W₀'s and 3.8 narrower than one measured band gap, though 0.3 above one edge of absorption."}, "notes": ["Coordinates of k are in the reciprocal axes of the conventional cell."], "structure": {"cell": {"a": 7.401, "b": 5.552, "c": 12.614, "beta": 100.74}, "sites": [["C", "2a", 0.1277, 0, 0.2279], ["C", "2a", 0.1544, 0.9768, 0.1221], ["C", "2a", 0.1667, 0.2236, 0.4057], ["C", "2a", 0.1886, 0.2022, 0.2897], ["C", "2a", 0.2259, 0.9384, 0.9138], ["C", "2a", 0.2471, 0.1578, 0.0769], ["C", "2a", 0.2766, 0.3849, 0.2424], ["C", "2a", 0.3007, 0.1295, 0.5978], ["C", "2a", 0.3075, 0.0675, 0.4812], ["C", "2a", 0.3065, 0.3635, 0.1375], ["C", "2a", 0.371, 0.4199, 0.7347], ["H", "2a", 0.1008, 0.7498, 0.6174], ["H", "2a", 0.0594, 0.8561, 0.2632], ["H", "2a", 0.0768, 0.9156, 0.9029], ["H", "2a", 0.1047, 0.8174, 0.0766], ["H", "2a", 0.1535, 0.7838, 0.4744], ["H", "2a", 0.1896, 0.4111, 0.4314], ["H", "2a", 0.2644, 0.9659, 0.8358], ["H", "2a", 0.2325, 0.4139, 0.752], ["H", "2a", 0.2943, 0.7777, 0.9526], ["H", "2a", 0.3212, 0.5462, 0.2887], ["H", "2a", 0.3762, 0.5034, 0.1006], ["H", "2a", 0.4239, 0.6026, 0.7397], ["H", "2a", 0.4458, 0.1097, 0.4679], ["H", "2a", 0.4612, 0.3025, 0.7902], ["O", "2a", -0.0081, 0.1413, 0.4229], ["O", "2a", 0.2399, -0.0024, 0.66], ["O", "2a", 0.2762, 0.821, 0.4616], ["O", "2a", 0.2844, 0.1492, 0.9757], ["O", "2a", 0.3697, 0.3449, 0.6249]], "relaxed_in": "r²SCAN+rVV10", "starting_structure": "a measured one from the Crystallography Open Database"}, "values": {"band_gap_eV": 4.67, "gap_type": "direct", "valence_top_at": "zone-boundary point k = (0.5, 0, −0.5)", "conduction_bottom_at": "zone-boundary point k = (0.5, 0, −0.5)", "least_direct_gap_eV": 4.67, "band_gap_with_spin_orbit_eV": 4.67}, "ground_state": {"method": "r²SCAN+rVV10", "program": "dft", "energy_above_hull_meV_per_atom": 210, "band_gap_eV": 3.81, "magnetic_order": "none"}, "notes_on_the_results": {"notes": ["Spin–orbit coupling doesn't change the gap in r²SCAN on this structure, and so is taken not to change HSE06's.", "The remaining notes are on the crystal's structure and ground state.", "Its volume ends 8% smaller than in the measured structure from which it began. The calculation leaves out thermal and zero-point expansion."]}, "run_times": {"this_property": ["HSE06 single point with band energies (60 atoms, 12 k-points, bands at 7 k-points): 28 s on 16 vCPUs (AMD EPYC).", "r²SCAN single point, 2 runs (60 atoms): 5 s (18 k-points) and 16 s (80 k-points) on 16 vCPUs (AMD EPYC).", "r²SCAN single point with band energies, 2 runs (60 atoms, 18 k-points): 34 s (bands at 33 k-points) and 43 s (bands at 73 k-points) on 16 vCPUs (Intel Xeon).", "r²SCAN+SOC single point with band energies (60 atoms, 18 k-points, with a search for the band edges over many further k-points): 80 s on 16 vCPUs (AMD EPYC).", "Together these used 55 vCPU-minutes.", "Of these, the runs added for a study of the band edges with spin–orbit coupling (methods run: r²SCAN, r²SCAN+SOC) used 47 vCPU-minutes.", "A calculation may also rest on runs that weren't added for it."]}}